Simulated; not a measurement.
{"formula": "Co3VSe4", "space_group": "R3m", "property": "band gap and magnetic moments under pressure", "method": {"name": "r²SCAN, from cells of slightly less and more volume with the shape and atoms relaxed, at 0 K", "program": "dft", "known_error": "In our tests of r²SCAN on nine mostly stiff crystals without moments, the gap's dE/d ln V was on average 1.0 eV from the measured one and its dE/dP 7 meV per GPa, though a soft crystal's error per GPa can be many times that, and those tests say nothing of a magnet's slopes."}, "notes": ["The remaining notes are on the crystal's structure and ground state.", "r²SCAN's large moments can open a gap in a chalcogenide or pnictide of Fe, Co or Ni that is really a metal, as FeSe is, though a real gap may also be over twice as wide.", "r²SCAN can choose the wrong magnetic order, or give one to a crystal that really has none.", "r²SCAN puts the magnetic metals Cr, Fe and Co too low in energy beside many of their compounds, so this crystal's energy above the hull may be too high."], "caution": "Some of these results are doubtful; see the notes after them.", "values": {"gap_slope_with_pressure_meV_per_GPa": null, "gap_slope_with_log_volume_eV": null, "least_direct_gap_slope_with_log_volume_eV": 0.2, "log_moment_slope_with_log_volume": 0.36, "hydrostatic_bulk_modulus_GPa": 37.7}, "structure": {"cell": {"a": 7.935, "c": 9.18}, "sites": [["Co", "9b", 0.1634, 0.8366, 0], ["V", "3a", 0, 0, 0.1851], ["Se", "3a", 0, 0, 0.9227], ["Se", "9b", 0.1651, 0.8349, 0.2605]], "relaxed_in": "r²SCAN", "starting_structure": "a calculated one from the Alexandria database"}, "ground_state": {"method": "r²SCAN", "program": "dft", "energy_above_hull_meV_per_atom": 33, "band_gap_eV": 0.88, "magnetic_order": "antiferromagnetic"}, "notes_on_the_results": {"notes": ["With 2% less and more volume (steps of 0.02 in ln V), and the shape and atoms relaxed, in the same magnetic order, the pressure changes by +0.79 and −0.72 GPa, which is a bulk modulus of 37.7 GPa. Each 1% of volume changes a by 0.30% and c by 0.40%.", "The r²SCAN gap changes by −10 meV when squeezed and by −1 meV when stretched. Those make no single slope, as the bottom of the conduction bands moves to another k-point when squeezed. The squeezed side alone gives a dE/d ln V of 0.50 eV and the stretched side −0.03, and neither counts as a result.", "The least direct gap changes by −6 meV when squeezed and by +2 meV when stretched, so its dE/d ln V is 0.20 eV and its dE/dP is −5.2 meV per GPa. The two sides differ, so that slope is rough.", "The integral of the spin density's size, which is 0.81 μB per atom, changes by −0.75% when squeezed and by +0.70% when stretched, so d ln m/d ln V is 0.36.", "A slope of under 1 eV in the volume is within the method's error, so even its sign is unsure.", "The remaining notes are on the crystal's structure and ground state.", "The crystal's relaxation began in space group P-43m with 8 atoms in the primitive cell, and didn't keep that symmetry."]}, "run_times": {"this_property": ["r²SCAN relaxation in a fixed cell, 7 runs (16 atoms, 5×5×5 k-mesh, spin-polarised): from 19 s (1 step) to 43 s (5 steps) on 16 vCPUs, summing to 3.8 min.", "r²SCAN single point with band energies, 3 runs (16 atoms, 5×5×5 k-mesh, spin-polarised): from 16 s (bands at 17 k-points) to 19 s (bands at 18 k-points) on 16 vCPUs (AMD EPYC), summing to 53 s.", "Together these used 75 vCPU-minutes."]}}